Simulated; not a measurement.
{"formula": "La2SiO5", "space_group": "C2/c", "property": "point defect", "of": {"defect": "Pm on La's site", "site": ["La", "8f", 0.1461, 0.1235, 0.8313]}, "method": {"name": "HSE06 supercell at one k-point, with the atoms held where r²SCAN left them after a search in PBEsol, and corrected for its size, with the 4f electrons of Pm held in the core, as many as Pm³⁺ has", "program": "VASP 6.6.1, with our DFT code for the band gap and the permittivities, and pydefect 0.10.1 for the correction", "known_error": "This sort of defect wasn't checked systematically, but donors' levels deeper than 0.1 eV were 0.3 eV from measured ones on average, and anion vacancies' 0.5 eV; any level at which the 4f shell of Pm gains or loses an electron is missing, and so is any charge that needs one; it binds localised holes less deeply than our study in r²SCAN, by up to 2 eV in the widest gaps."}, "notes": ["An electron that might trap itself beside it wasn't sought.", "The remaining notes are on the crystal's structure and ground state.", "The gap in r²SCAN is typically 20 to 30% too narrow, by our tests."], "caution": "Some of these results are doubtful; see the notes after them.", "structure": {"cell": {"a": 14.846, "b": 7.052, "c": 11.072, "beta": 121.6}, "sites": [["La", "8f", 0.0369, 0.2495, 0.4628], ["La", "8f", 0.1461, 0.1235, 0.8313], ["Si", "8f", 0.1787, 0.4153, 0.3126], ["O", "8f", 0.0167, 0.0891, 0.8947], ["O", "8f", 0.0964, 0.5143, 0.1589], ["O", "8f", 0.118, 0.2203, 0.3124], ["O", "8f", 0.1913, 0.4448, 0.9386], ["O", "8f", 0.2067, 0.13, 0.6649]], "relaxed_in": "r²SCAN", "starting_structure": "a calculated one from the Alexandria database"}, "values": {"stable_charges": null, "transition_levels": null}, "ground_state": {"method": "r²SCAN", "program": "our DFT code", "energy_above_hull_meV_per_atom": 23, "magnetic_order": "none"}, "notes_on_the_results": {"notes": ["Charges from +4 to −2 were calculated, in a supercell of 96 atoms whose images lie 11.1 Å apart. There, at one mean-value k-point, away from Γ, VASP relaxed 23 defect structures with PBEsol, and then, with r²SCAN, the best at each charge that the defect held. A relaxation stops, often at its first step in the second functional, once it is predicted to gain under 4 meV more in the first or 8 meV in the second, and that gain is counted. One that runs out of steps may have up to 50 meV left. The size correction (after Kumagai and Oba) uses a static permittivity of 13 to 22 by axis. Of two sites it is on the one that is lowest at a charge of 0, by 0.11 eV in PBEsol. Its other charges were started only there, and on another site its levels may differ.", "VASP then ran HSE06 on four of the defect's structures and on the perfect cell, with the atoms held. Those are the states that were stable in r²SCAN or might become so, and the hybrid hasn't tested any other charge. The valence-band top is the perfect cell's highest level, moved by r²SCAN's step from its k-point to the true top, and the gap of 6.3 eV is HSE06's by our DFT code.", "Its levels in HSE06 aren't settled, since the study in r²SCAN, with self-interaction taken out, traps a hole on it, and the hybrid binds it less than that study does, and by under 0.6 eV if at all, on a structure from that study.", "Counting from the valence-band top, the study from r²SCAN's energies, in the same gap, has (+3/+1) at 0.80 eV; (+1/0) at 0.94 eV. That study's energy at a charge of +1 isn't plain r²SCAN's, whose self-interaction tends to spread a carrier. The trapped hole's energy is taken from its orbital, as calculated in the same structure without that carrier. Not all of that study's levels are settled.", "These further numbers aren't settled. By HSE06's own states, at +3, +2, +1 and 0, the metastable (+1/0) lies 0.54 eV above the valence-band top, and (+3/0) lies 0.92 eV above the valence-band top.", "The remaining notes are on the crystal's structure and ground state.", "The crystal lies 23 meV per atom above another structure of this formula, one from the Materials Project in space group P2_1/c."]}, "run_times": {"this_property": ["Our DFT code, r²SCAN single point (32 atoms, 24 k-points): 18 s on 4 vCPUs (AMD EPYC).", "Our DFT code, HSE06 single point with band energies (32 atoms, 12 k-points, bands at 1 k-point): 3.1 min on 16 vCPUs (AMD EPYC).", "Our DFT code, r²SCAN single point with band energies (32 atoms, 45 k-points, bands at 4 k-points): 12 s on 16 vCPUs (AMD EPYC).", "Our DFT code, r²SCAN DFPT Γ-point phonons, permittivity and Born charges with their ground state (32 atoms, 24 k-points, further k-points of its own for the field's response): 1.7 min on 16 vCPUs (AMD EPYC).", "pydefect, finite-size charge corrections, 31 runs: 2 to 5 s each on 4 vCPUs, summing to 83 s.", "Its runs, timed or not, include those on the perfect crystal, and the semilocal search for the defect's structures."]}}